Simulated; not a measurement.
{"formula": "MnSn2", "space_group": "Fddd", "property": "Bader charges", "method": {"name": "r²SCAN, with Bader's analysis of the density", "program": "our DFT code", "known_error": "In our tests on over 100 crystals, our DFT code's and VASP's mean charges of an element differed by 0.01 e in the median, and by about 0.3 e at most, in perchlorates, where our DFT code's match a calculation with all the electrons."}, "notes": ["A Bader charge is not an oxidation state: in a salt it's usually smaller, and in an alloy it also counts how the atoms share the space.", "Our own script averages the atoms' charges, and gives any maximum of the density on a bond between two like atoms of a non-metal or metalloid to those atoms.", "Electrons between the atoms, as in an electride, count as an atom's unless the density has a maximum there.", "The values leave out spin–orbit coupling.", "The remaining notes are on the crystal's structure and ground state.", "r²SCAN puts grey tin, the reference for Sn, about 0.1 eV per atom too far below white tin, the metal (against the real difference in Mehl et al., arXiv:2010.07168). So a metal's formation energy can be about 0.1 eV too high for each Sn atom, as our fit to measured intermetallics also finds, with a wide scatter. That changes its energy above the hull only where elemental Sn is a competing phase.", "r²SCAN can give a metal moments that are too large, or that the real one lacks, and can choose the wrong order.", "r²SCAN's large moments on Mn made several metals' volumes over 5% too large in our tests."], "caution": "The crystal's structure or ground state is in some doubt; see the notes after the results.", "structure": {"origin_choice": 2, "cell": {"a": 5.565, "b": 9.705, "c": 18.567}, "sites": [["Mn", "16g", 0.125, 0.125, 0.2524], ["Sn", "16f", 0.125, 0.2903, 0.125], ["Sn", "16g", 0.125, 0.125, 0.5419]], "relaxed_in": "r²SCAN", "starting_structure": "a calculated one from the Alexandria database"}, "values": {"mean_charges_e": {"Mn": 0.27, "Sn": -0.14}, "mean_basin_volumes_Å3": {"Mn": 13.9, "Sn": 24.4}}, "ground_state": {"method": "r²SCAN", "program": "our DFT code", "energy_above_hull_meV_per_atom": 56, "magnetic_order": "antiferromagnetic"}, "notes_on_the_results": {"notes": ["The remaining notes are on the crystal's structure and ground state.", "Another structure of this formula, a measured one (COD 2207460) in space group I4/mcm, lies 6 meV per atom below the crystal."]}, "run_times": {"this_property": ["Our DFT code, r²SCAN single point with Bader charges (12 atoms, 375 k-points, spin-polarised): 65 s on 16 vCPUs (AMD EPYC)."]}}